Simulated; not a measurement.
{"formula": "PuBe4H12", "space_group": "Im-3", "property": "band gap", "method": {"name": "HSE06, without phonons or spin–orbit coupling", "program": "dft", "known_error": "We have no test on such magnets, and in our tests on four magnetic dioxides of actinides HSE06 missed the measured gap by 0.3 eV on average."}, "notes": ["Whether the gap is direct is judged in the zone of the magnetic cell, which is twice as large as the crystal's primitive cell and folds its bands.", "Spin–orbit coupling, which is left out, splits a partly filled f shell, and may change this gap markedly.", "The remaining notes are on the crystal's structure and ground state.", "A partly filled 5f shell has several states in r²SCAN, and a calculation can end in one that is up to 0.1 eV per atom above the lowest, with another gap and another ranking of the magnetic orders.", "r²SCAN puts the filled 5f levels of plutonium too high and the empty ones too low, so the real gap may be much wider than r²SCAN's.", "r²SCAN can choose the wrong magnetic order, or give one to a crystal that really has none."], "caution": "The crystal's structure or ground state is in some doubt; see the notes after the results.", "values": {"band_gap_eV": 3.06, "gap_type": "indirect", "least_direct_gap_eV": 3.33, "band_gap_with_spin_orbit_eV": null}, "structure": {"cell": {"a": 6.323}, "sites": [["Pu", "2a", 0, 0, 0], ["Be", "8c", 0.25, 0.25, 0.25], ["H", "24g", 0, 0.2018, 0.2694]], "relaxed_in": "r²SCAN", "starting_structure": "a calculated one from the Alexandria database"}, "ground_state": {"method": "r²SCAN", "program": "dft", "energy_above_hull_meV_per_atom": 62, "band_gap_eV": 2.29, "band_gap_with_spin_orbit_eV": 1.93, "magnetic_order": "antiferromagnetic"}, "notes_on_the_results": {"notes": ["HSE06 with spin–orbit coupling isn't set up here for magnets. The change that the coupling makes in r²SCAN would leave a gap of 2.69 eV, but what it does to this partly filled shell there needn't hold in HSE06.", "The remaining notes are on the crystal's structure and ground state.", "The ground state's moments on plutonium are the spins alone, without the orbital moments that spin–orbit coupling brings. The real moments on plutonium, and their order, may be quite different, or they may vanish."]}, "run_times": {"this_property": ["HSE06 single point with band energies (34 atoms, 32 k-points, bands at 1 k-point, spin-polarised): 71 s on 16 vCPUs (Intel Xeon).", "PBEsol+U single point, 2 runs (34 atoms, 3×3×3 k-mesh, spin-polarised): 5 to 6 s each on 4 vCPUs (Intel Xeon).", "PBEsol+U search for the lowest filling of the orbitals (34 atoms, 3×3×3 k-mesh, spin-polarised, light settings): 7 s on 4 vCPUs (Intel Xeon).", "HSE06 single point (34 atoms, 32 k-points, spin-polarised): 52 s on 16 vCPUs (Intel Xeon).", "Together these used 34 vCPU-minutes."]}}